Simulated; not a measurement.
{"formula": "CsEuAsS3", "space_group": "P2_1/c", "property": "lattice thermal conductivity", "of": {"temperature_K": 600}, "method": {"name": "the phonons' Boltzmann equation with three-phonon, four-phonon and isotope scattering but none by spins, and wave-like tunnelling between branches, on forces from r²SCAN+rVV10", "program": "The DFT code, phono3py 4.13 and FourPhonon 1.3, with our own scripts for the force constants", "known_error": "In our tests near 300 K, some in PBEsol, crystals that were too anharmonic for this method or had imaginary modes came out at 0.3 to 4 times the measured value."}, "notes": ["The forces are those of the ferromagnetic state that was calculated, at 0 K. Heat that the spins carry is left out, and so is their scattering of phonons. That scattering would lower the lattice's part, above all where the spins are disordered. In our test at 300 K, MnF₂, MnO and MnTe, and NiO and Fe₂O₃ with a U, came out at 0.7 to 1.4 times their measured conductivities, but Cr₂O₃ at 3.4 times.", "An element's sites are numbered in the order in which the structure lists them.", "Wavevectors q are in the reciprocal axes of the conventional cell.", "The remaining notes are on the crystal's structure and ground state.", "r²SCAN can make the volume of a compound of divalent Eu 5% too small.", "r²SCAN puts europium's filled 4f states too high, so the real gap may be much wider than r²SCAN's.", "r²SCAN+rVV10 can choose the wrong magnetic order, or give one to a crystal that really has none."], "caution": "Some of these results are doubtful; see the notes after them.", "structure": {"cell": {"a": 9.391, "b": 8.35, "c": 8.78, "beta": 104.39}, "sites": [["Cs", "4e", 0.0907, 0.0735, 0.2234], ["Eu", "4e", 0.4388, 0.7199, 0.464], ["As", "4e", 0.2868, 0.0481, 0.6508], ["S", "4e", 0.1819, 0.6893, 0.0771], ["S", "4e", 0.2657, 0.0805, 0.898], ["S", "4e", 0.4697, 0.0219, 0.2845]], "relaxed_in": "r²SCAN+rVV10", "starting_structure": "a measured one from the Crystallography Open Database"}, "values": {"conductivity_W_per_m_K": null}, "ground_state": {"method": "r²SCAN+rVV10", "program": "dft", "energy_above_hull_meV_per_atom": 12, "magnetic_order": "ferromagnetic", "kind_of_order_is_decided_in_this_method": false}, "notes_on_the_results": {"notes": ["The conductivity isn't settled, since in displacements as large as thermal motion's at 600 K the cubic forces are 32.6% of the harmonic ones, and we trust force constants of the lattice at rest only up to 30%. The fitted force constants give no imaginary phonon.", "Its phonons' widths are on average 12.9% of their frequencies, where we trust this perturbation theory only up to 8%. Without four-phonon scattering, whose calculated rates are unsure once they are so high, the mean width would be 7.8%. The solution itself came to 0.29 W/(m K), as a mean over directions. That and the figures below may be far off, and count as no values. In our tests, crystals that were too anharmonic mostly came out at 0.4 to 0.9 times their measured conductivities, but CuI at 4 times. The force constants were fitted to the forces in 70 randomly displaced supercells, with Born charges found by perturbation theory with PBEsol+U, on the crystal as relaxed in that, with a U of 8.8 eV on Eu.", "By direction, the solution came to 0.27 W/(m K) along a, 0.30 along b and 0.29 along c, and its principal values are 0.26, 0.30 and 0.30. The lowest lies 22° from the normal to b and c.", "The heat capacity is 1.47 MJ/(m³ K). In displacements as large as classical thermal motion's, the cubic forces are 33% of the harmonic ones. The strongest bonds set that figure, which says little of a loosely held atom. Over all the modes, most of which carry little heat, the phonons' widths are on average 12.9% of their frequencies, and would be 7.8% without four-phonon scattering. Four-phonon collisions make 35% of the scattering of those that carry the heat.", "Half of the heat is carried by phonons below 24 cm⁻¹, and nine tenths below 85, in a spectrum that reaches 380 and whose widest gap runs from 246 to 315. Half is carried by free paths of over 3.7 nm, in modes that hold 0.43% of the heat capacity. Half is carried by phonons that are faster than 1.5 km/s, and half by those that live longer than 1.7 ps. These medians follow whichever modes still carry the heat, so more scattering can raise them.", "By frequency, in steps of 20 cm⁻¹ from zero, the shares of the heat are 40, 28, 13, 8, 3, 1, 0, 1, 1 and 0%, with 5% above 200. By branch, counted from the lowest at each wavevector, the first 6 carry 17, 27, 20, 1, 3 and 3%, and the other 66 together 29%.", "These are the 8 modes with the largest shares of the heat on this mesh of 245 wavevectors, each with its number of equivalent wavevectors, its frequency, speed and lifetime, and their joint share: branch 2 at q = (0, 1/7, 1/7), ×4, 14 cm⁻¹, 1.8 km/s, 10 ps, 4.3%; branch 3 at q = (0, 0, 1/7), ×2, 17 cm⁻¹, 2.9 km/s, 5.8 ps, 3.8%; branch 2 at q = (1/5, 0, 0), ×2, 13 cm⁻¹, 1.6 km/s, 12 ps, 3.4%; branch 3 at q = (1/5, 1/7, 0), ×4, 28 cm⁻¹, 2.6 km/s, 3.1 ps, 3.2%; branch 2 at q = (0, 1/7, 0), ×2, 11 cm⁻¹, 1.8 km/s, 13 ps, 3.2%; branch 1 at q = (0, 1/7, 1/7), ×4, 12 cm⁻¹, 1.6 km/s, 8.7 ps, 3.0%; branch 3 at q = (1/5, 0, 0), ×2, 22 cm⁻¹, 2.9 km/s, 3.3 ps, 2.9%; branch 2 at q = (1/5, 1/7, −1/7), ×4, 18 cm⁻¹, 1.8 km/s, 5.6 ps, 2.6%. The modes nearest Γ also stand for the longer waves that the mesh misses, so their shares, and those of the lowest frequencies, depend on the mesh. The four-phonon rates are sampled at random, so the lifetime and share of a mode that is scattered mostly that way can be far off.", "It would be 27% higher without four-phonon scattering, the same with one isotope of each element, and the same by relaxation times, which treat every collision as resisting the flow. Tunnelling between modes gives 63% of it, or 0.18 W/(m K), which is left out of the shares of the heat above. Our own correction for the longest sound waves, which phono3py's mesh samples poorly, gives 7% of the conductivity. In grains of 100 nm, whose walls scatter every phonon, it is 0.28 W/(m K), or 97% as much. That includes 0.18 W/(m K) of tunnelling, which was calculated again with the walls' scattering added to the modes' widths. Of the heat in those grains, tunnelling aside, half is carried below 26 cm⁻¹ and nine tenths below 89, and the lowest three branches carry 62%. With tunnelling, the conductivity within such a grain is 0.27 W/(m K) along a, 0.29 along b and 0.29 along c. Tunnelling isn't calculated again for the mean values without four-phonon scattering and with one isotope of each element, but is held at 0.18 W/(m K).", "By the fitted force constants, the lowest optical mode at Γ is 34 cm⁻¹, with 53% of its kinetic energy on Eu, 23% on Cs and 22% on S (15% on S1); and the lowest mode of the waves that double the cell, at q = (1/2, 0, 0), is 23 cm⁻¹, moving the atoms mostly along c, with 66% of its kinetic energy on Eu, 16% on S and 12% on As. Under 40 cm⁻¹ the fit can be off by tens of cm⁻¹, and can hide a weak instability. A mode can be low because its atoms are heavy, so these shares needn't show which atom is held most loosely.", "At 600 K its phonons are strongly damped. Heat then also shifts their frequencies, which is left out, and can change the value by a third or more.", "A separate calculation of its harmonic spectrum, by frozen waves, found no imaginary mode at its own wavevectors.", "The remaining notes are on the crystal's structure and ground state.", "The magnetic order is undecided, since the lowest states are too close to rank with confidence."]}, "run_times": {"this_property": ["Drawing of randomly displaced supercells: 2 s on 4 vCPUs (Intel Xeon).", "r²SCAN+rVV10 single point, 74 runs (spin-polarised): from 60 s (96 atoms, 6 k-points) to 11 min (120 atoms, 12 k-points) on 16 vCPUs, summing to 4.1 h.", "PBEsol+U single point (24 atoms, 18 k-points, spin-polarised): 49 s on 4 vCPUs (Intel Xeon).", "PBEsol+U single point (24 atoms, 60 k-points, spin-polarised): 21 s on 16 vCPUs (AMD EPYC).", "PBEsol+U relaxation (24 atoms, 18 k-points, spin-polarised, 5 steps): 18 s on 16 vCPUs (AMD EPYC).", "PBEsol+U single point with band energies, 3 runs (24 atoms, 60 k-points, spin-polarised): from 29 s (bands at 21 k-points) to 36 s (bands at 48 k-points) on 16 vCPUs (AMD EPYC), summing to 1.7 min.", "PBEsol+U DFPT permittivity and Born charges with their ground state (24 atoms, 24 k-points, further k-points of its own for the field's response, spin-polarised): 83 s on 16 vCPUs (AMD EPYC).", "phono3py and FourPhonon, phonon Boltzmann transport with three-phonon scattering and randomly sampled four-phonon processes, after a fit of force constants to given forces (24 atoms, 245 three-phonon q-points): 5.8 min on 16 vCPUs (AMD EPYC).", "Together these used 69 vCPU-hours."]}}